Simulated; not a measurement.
{"formula": "Pd8Ga2Sb", "space_group": "C2/m", "property": "Mössbauer parameters", "of": {"nucleus": "121Sb"}, "method": {"name": "r²SCAN", "program": "dft", "known_error": "In our tests its isomer shifts missed 16 measured ones by 0.5 mm/s on average, and its quadrupole couplings missed 83 measured ones of various elements, three of them Sb's, by 10% in the median."}, "notes": ["The parameters are for atoms at rest. Velocities are for the γ ray of 37.13 keV. The coupling is eQVzz, for the ground level's tabulated quadrupole moment Q of −543 mb (Stone, IAEA, INDC(NDS)-0833, 2021).", "The isomer shift is against InSb, from the density at the nucleus by a straight line that is fitted to the measured shifts of 16 sites. In our tests that line put InSb itself at +0.47 mm/s, and not at zero. How well it ranks similar crystals hasn't been tested.", "Spin–orbit coupling is left out, which can move the gradients at and beside Sb. In our tests it moved some heavy elements' by next to nothing, and Bi's in Bi₂Se₃ by over half."], "values": {"sites": {"Sb": {"isomer_shift_mm_per_s": 1.56, "quadrupole_coupling_mm_per_s": 4.47, "Vzz_1e21_V_per_m2": -10.2, "asymmetry": 0.32, "Vzz_axis": "at 32° to its shortest bond (to Pd)"}}}, "structure": {"cell": {"a": 14.278, "b": 4.08, "c": 6.213, "beta": 109.51}, "sites": [["Pd", "4i", 0.0977, 0, 0.4687], ["Pd", "4i", 0.1741, 0, 0.9405], ["Pd", "4i", 0.3194, 0, 0.7333], ["Pd", "4i", 0.4678, 0, 0.2491], ["Ga", "4i", 0.3034, 0, 0.323], ["Sb", "2a", 0, 0, 0]], "relaxed_in": "r²SCAN", "starting_structure": "a calculated one from the Alexandria database"}, "ground_state": {"method": "r²SCAN", "program": "dft", "energy_above_hull_meV_per_atom": 26, "magnetic_order": "none"}, "notes_on_the_results": {"notes": ["By Löwdin's projections, Sb's valence shell holds 1.54 s and 3.24 p electrons, of which the p orbital along the axis of Vzz holds 1.12 electrons, and the two across it 1.06 each on average. These counts move charge from anions to cations, so they compare only between sites with like neighbours, and to about 0.03 electron. In our tests an imbalance of under 0.2 electron followed the gradient poorly. In a few test crystals an s electron was worth about −19 mm/s of shift, and a p electron +1."]}, "run_times": {"this_property": ["r²SCAN single point with electric field gradients, 2 runs (11 atoms): 17 s (540 k-points) and 35 s (1,250 k-points) on 16 vCPUs (AMD EPYC).", "r²SCAN single point (11 atoms, 560 k-points): 17 s on 16 vCPUs (AMD EPYC).", "Together these used 18 vCPU-minutes."]}}